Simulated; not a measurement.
{"formula": "ErPO4", "space_group": "I4_1/amd", "property": "the electronic and static permittivities, Born charges and optical vibrations at Γ", "method": {"name": "the dielectric response, starting from the crystal as relaxed in HSE06", "program": "our DFT code", "run_in": "HSE06", "as_run": ["Our DFT code calculated the response to a field and the vibrations at Γ by perturbation theory in HSE06, for the relaxed crystal."], "by_quantity": ["birefringence: HSE06, of the electrons alone, at long wavelengths; in size", "refractive index: HSE06, of the electrons alone, at long wavelengths"], "in_general": "Perturbation theory gives the electronic permittivity and, except in most magnets, the Born charges. Where it can't take the ground state's functional, another stands in. Harmonic vibrations give the ions' part. Against measurements, r²SCAN's electronic permittivity was typically 5% off (HSE06's 2%), at worst 31% high or 66% low, and the top frequency 3%. Across 120 crystals, r²SCAN's static permittivity was typically 4% off below 20, and 21% above. Our DFT code gives the electrons' response and force constants. A repeat uses VASP. Our own scripts take slopes where runs give only forces or Berry phases, impose symmetry and sum rules, find the modes, and apply Gonze and Lee's formulas.", "caveats": ["Our PAW files hold the 4f electrons of Er in the core, as those of a trivalent ion, so its 4f moments and levels are left out unless a method treats that shell by name."]}, "notes": ["Our DFT code calculated the response to a field and the vibrations at Γ by perturbation theory in HSE06, for the relaxed crystal."], "structure": {"origin_choice": 2, "cell": {"a": 6.855, "c": 5.962}, "sites": [["Er", "4a", 0, 0.75, 0.125], ["P", "4b", 0, 0.25, 0.375], ["O", "16h", 0, 0.075, 0.2137]], "relaxed_in": "HSE06", "starting_structure": "a measured one from the Crystallography Open Database"}, "values": {"electronic_permittivity": 3.02, "static_permittivity": 8.5, "refractive_index": 1.736, "birefringence": 0.095, "lowest_optical_vibration_at_Γ_in_cm⁻¹": 128, "highest_vibration_at_Γ_without_the_longitudinal_shift_in_cm⁻¹": 1080, "highest_vibration_at_Γ_with_the_longitudinal_shift_in_cm⁻¹": 1208}, "notes_on_the_results": {"notes": ["Electronic permittivity ε∞, with the ions held: 2.90 in the plane of a and b and 3.24 along c, with a mean of 3.02. Well below the gap and above the vibrations, the mean gives a refractive index of 1.736, and the birefringence is 0.095, with the higher index for a field along c.", "Born charges in e, as means over directions: Er +3.89, P +3.70 (principal values +3.38, +3.38 and +4.35), O −1.90 (principal values −2.86, −1.79 and −1.05).", "Static permittivity, with the ions free and the cell held: 8.12 in the plane of a and b and 9.21 along c, with a mean of 8.48. Of the 5.47 that the ions add to the mean, 2.70 comes from the vibration at 196 cm⁻¹ (kinetic energy 47% O, 35% Er and 18% P), 1.62 from that at 265 cm⁻¹ (55% O, 35% Er and 10% P) and 0.50 from that at 1007 cm⁻¹ (59% O and 41% P). The polar vibrations' mean frequency, weighted by what each adds and taken over inverse squares, is 238 cm⁻¹.", "Optical vibrations at Γ, without the longitudinal shift, run from 128 to 1080 cm⁻¹, and number 33. The lowest one's kinetic energy is 100% O, and the highest one's 60% O and 40% P. With the field that a long polar wave brings, the highest frequency in any direction is 1208 cm⁻¹, and that vibration's kinetic energy is 53% O and 47% P."]}, "run_times": {"this_calculation": ["Our DFT code, HSE06 DFPT Γ-point phonons with their ground state (12 atoms, 4×4×4 k-mesh): 6.5 min on 16 vCPUs (Intel Xeon).", "Our DFT code, HSE06 single point (12 atoms, 3×3×3 k-mesh): 11 s on 16 vCPUs (Intel Xeon).", "Our DFT code, HSE06 DFPT permittivity and Born charges with their ground state (12 atoms, 3×3×3 k-mesh, 4×4×4 k-mesh for the field's response in a reduced basis, 8×8×8 k-mesh for the sum of the electric susceptibility, 3×3×3 k-mesh for the exact exchange in that response): 4.6 min on 16 vCPUs (AMD EPYC).", "Together these used 3.0 vCPU-hours."]}}